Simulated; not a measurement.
{"formula": "LaAlSi2", "space_group": "P-3m1", "property": "vacancy", "of": {"defect": "La vacancy", "charge": 0}, "method": {"name": "r²SCAN supercell, relaxed in a fixed cell", "program": "dft", "known_error": "In 25 pure metals the vacancy's energy was 0.3 eV from the measured one on average and up to 1.1 eV off; no alloy or metallic compound was checked, and of magnetic compounds only two oxides, whose O vacancies were 0.3 and 0.9 eV too high."}, "notes": ["It is in a supercell of 56 atoms that repeats every 11.0 Å.", "Its cell was run without spin, so no moment was looked for.", "In the compound the chemical potential of La is at most its element's, and wherever it is lower, the vacancy costs less by as much."], "caution": "Some of these results are doubtful; see the notes after them.", "structure": {"cell": {"a": 4.173, "c": 11.535}, "sites": [["La", "2c", 0, 0, 0.1833], ["Al", "2d", "1/3", "2/3", 0.4196], ["Si", "2d", "1/3", "2/3", 0.0052], ["Si", "2d", "1/3", "2/3", 0.641]], "relaxed_in": "r²SCAN", "starting_structure": "a measured one from the Crystallography Open Database"}, "values": {"formation_energy_with_its_atom_put_in_its_element_eV": 3.95, "the_same_with_no_atom_moved_eV": 4.07, "element_as": "double hcp La (space group P6_3/mmc)", "change_of_net_moment_muB": null}, "ground_state": {"method": "r²SCAN", "program": "dft", "energy_above_hull_meV_per_atom": 0, "magnetic_order": "none"}, "notes_on_the_results": {"notes": ["The energy with no atom moved is rough, since it adds the gain by relaxing as found on the relaxation's coarser k-points.", "Relaxing moves the nearest atoms: 9 Si by between 0.11 Å inwards and 0.02 Å outwards; 3 Al by 0.05 Å inwards.", "The final run's finer k-points lowered the vacancy's energy by 0.09 eV, which is included. A learned potential (PET-OMat) gave DFT its first guess, and found no other low minimum by pushing the atoms around this vacancy."]}, "run_times": {"this_property": ["The learned potential PET-OMat, relaxations of a supercell with a vacancy (55 atoms, 1 defect position): 44 s on 16 vCPUs (AMD EPYC).", "r²SCAN relaxation in a fixed cell, 2 runs (18 k-points): 42 s (55 atoms, 5 steps) and 42 s (56 atoms, 4 steps) on 16 vCPUs (AMD EPYC).", "r²SCAN single point, 3 runs: from 25 s (55 atoms, 18 k-points) to 3.0 min (55 atoms, 140 k-points) on 16 vCPUs, summing to 4.0 min.", "r²SCAN single point (8 atoms, 126 k-points): 15 s on 4 vCPUs (AMD EPYC).", "Together these used 99 vCPU-minutes.", "Its runs, timed or not, include those on the perfect crystal, but not any shared ones behind its element's energy."]}}